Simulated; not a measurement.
{"formula": "Ca5Rh2", "space_group": "C2/c", "property": "surface energy and work function", "of": {"face": "(0 0 1)", "terminations": ["half a plane of Ca, with Ca at 0.55 Å and CaRh at 1.25 Å beneath it as cut", "half a plane of Ca, with Ca at 0.56 Å and CaRh at 1.25 Å beneath it as cut"]}, "method": {"name": "r²SCAN on a slab", "program": "dft", "known_error": "In our r²SCAN tests, work functions were 0.2 eV too low on average and up to 0.7 (37 faces of 16 crystals), and five elements' mean surface energies within 21% of measurement; compounds' are untested."}, "notes": ["The surface stress is rough: in our test on one face of a metal, it went from 0.8 to 1.9 N/m with the mesh and the thickness.", "The cut leaves half of one plane on each side, and a face that ends in a whole plane can have very different values.", "The cut breaks 11.5 Ca–Ca (3.45 to 3.69 Å) and 11.5 Ca–Rh (2.84 to 3.04 Å) bonds per nm², for the two new faces together.", "The slab's two sides differ, so its energy and stress are their means, and any pair of numbers is in the order of the terminations.", "The slab is bare and stoichiometric. A learned potential (PET-OMat) chose its cut and starting positions, from which r²SCAN relaxed it, with its middle held. A reconstruction may have been missed, and no other thickness was tried."], "structure": {"cell": {"a": 16.099, "b": 6.487, "c": 7.585, "beta": 97.4}, "sites": [["Ca", "4e", 0, 0.0732, 0.25], ["Ca", "8f", 0.0892, 0.3898, 0.9163], ["Ca", "8f", 0.216, 0.082, 0.3238], ["Rh", "8f", 0.1112, 0.2127, 0.5835]], "relaxed_in": "r²SCAN", "starting_structure": "a calculated one from the Alexandria database", "slab": {"atoms": 56, "thickness_A": 15.0, "surface_cell": {"a": 8.68, "b": 12.63, "gamma": 72.3}}}, "values": {"mean_surface_energy_J_per_m2": 0.82, "work_function_eV": [2.69, 2.7], "mean_tensile_surface_stress_averaged_over_directions_N_per_m": 1.0, "outer_atoms_move_out_from_slab_middle_A": [{"Ca": -0.37}, {"Ca": -0.37}]}, "ground_state": {"method": "r²SCAN", "program": "dft", "energy_above_hull_meV_per_atom": 0, "magnetic_order": "none"}, "notes_on_the_results": {"notes": ["Another cut of this face gives 0.75 J/m², as the mean of its two sides."]}, "run_times": {"this_property": ["The learned potential PET-OMat, first guess at the structure, which DFT may not use (14 atoms): 7 s on 4 vCPUs (Intel Xeon).", "The learned potential PET-OMat, screening and relaxations of candidate slabs, 3 runs (at most 112 atoms): from 75 s (1 face) to 5.8 min (15 faces) on 16 vCPUs (AMD EPYC), summing to 8.7 min.", "r²SCAN relaxation in a fixed cell, 4 runs (cell with vacuum): from 25 s (28 atoms, 30 k-points, 4 steps) to 7.5 min (56 atoms, 15 k-points, 5 steps) on 16 vCPUs, summing to 16 min.", "r²SCAN single point, 5 runs: from 32 s (14 atoms, 648 k-points) to 6.1 min (56 atoms, 35 k-points, cell with vacuum) on 16 vCPUs, summing to 11 min.", "r²SCAN single point, 2 runs: 5 s (28 atoms, 315 k-points) and 8 s (56 atoms, 35 k-points, cell with vacuum) on one H100 GPU.", "Together these used 9.5 vCPU-hours and 14 s of an H100.", "These runs were for 4 cuts of its faces together."]}}